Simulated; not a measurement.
{"formula": "BaLaMnO4", "space_group": "Pnma", "property": "orbital make-up of the electronic states", "method": {"name": "r²SCAN+U (U = 1.7 eV on Mn), with Löwdin's projections of the states", "program": "our DFT code", "known_error": "In our tests on eleven compounds of Cr to Ni, VASP's U, which acts on other orbitals than our DFT code's, gave the d states 1 to 9 points more of the valence edge, in one made the lowest empty state another band's, and moved the d states' centre up by up to 0.4 eV and the anion's p down by up to 0.6 in the five where those were compared, while another choice of orbitals often changes a share by 10 to 60% of itself."}, "notes": ["Our DFT code projects the states on free atoms' orbitals, made orthogonal by Löwdin's method, and our own script averages over energy, so counts and shares are approximate.", "A shell's centre is the mean energy of the middle 80% of its filled states, over all its element's atoms, and its marks are the means around their 10% and 90% points. Its count includes its share of the bonds, so a formally empty shell has one too.", "What a shell has below the lowest energy that is counted, as in the 2s bands of N, O and F, is left out, so its count can be short.", "Energies are from the valence-band top, and states are counted down to −12 eV, or −17 for Ba 5p. A shell may have gaps between its marks, so its centre is a mean and needn't be a level. Weight in a distant band can pull a mark far out, and the centre too.", "The U lowers the filled states of the shell that it acts on and raises the empty ones, so these figures depend on its size.", "The shares of the highest filled and the lowest empty state are means over any states that are degenerate with them. Those within 0.3 eV can differ, since a flatter band nearby can outweigh that state.", "The rest of the states lies in shells that aren't named, such as most elements' outer s, or in no orbital, as between the atoms. Most metals' empty p shells aren't projected on, so their neighbours' counts and shares take in part of that weight.", "The empty d shell of Ba is projected on for the shares, and not for the counts.", "The d shells of Ba and La are wide enough to take in part of the neighbours' states, so their weight in the filled states can be too high.", "The f shell of La is empty in the free atom, so its count is mixed in from other states, and its weight in the filled states depends much on the projection.", "These states are calculated without spin–orbit coupling, which would split Ba 5p.", "The remaining notes are on the crystal's structure and ground state.", "In our tests on oxides, the gap in r²SCAN with a U missed measured ones by 0.5 eV on average, and was about as often too wide as too narrow.", "r²SCAN+U can choose the wrong magnetic order, or give one to a crystal that really has none."], "caution": "The crystal's structure or ground state is in some doubt; see the notes after the results.", "structure": {"cell": {"a": 6.965, "b": 5.745, "c": 10.289}, "sites": [["Ba", "4c", 0.1559, 0.25, 0.4249], ["La", "4c", 0.0087, 0.25, 0.7911], ["Mn", "4c", 0.1683, 0.25, 0.0778], ["O", "4a", 0, 0, 0], ["O", "4c", 0.3453, 0.25, 0.9183], ["O", "8d", 0.2214, 0.5198, 0.6827]], "relaxed_in": "r²SCAN+U (U = 1.7 eV on Mn)", "starting_structure": "a guess, made by putting other elements into another crystal's structure, and relaxing or resizing it with learned potentials"}, "values": {"filled_shells": {"Ba 5p": {"electrons_per_atom": 5.9, "centre_eV": -11.53, "lower_mark_eV": -11.8, "upper_mark_eV": -10.8}, "La 5d": {"electrons_per_atom": 1.2, "centre_eV": -3.1, "lower_mark_eV": -5.4, "upper_mark_eV": -1.5}, "La 4f": {"electrons_per_atom": 0.2, "centre_eV": -2.14, "lower_mark_eV": -4.0, "upper_mark_eV": -0.9}, "Mn 3d": {"electrons_per_atom": 5.0, "centre_eV": -3.57, "lower_mark_eV": -5.2, "upper_mark_eV": -0.9}, "O 2p": {"electrons_per_atom": 5.0, "centre_eV": -2.51, "lower_mark_eV": -4.6, "upper_mark_eV": -1.0}}, "shares_within_0.3_eV_of_the_valence_band_top_percent": {"O 2p": 60, "Mn 3d": 30, "La 5d": 2, "La 4f": 1, "Ba 5d": 1, "the rest": 5}, "shares_within_0.3_eV_of_the_conduction_band_bottom_percent": {"Mn 3d": 55, "O 2p": 32, "La 5d": 3, "La 4f": 2, "the rest": 7}, "shares_of_the_highest_filled_state_percent": {"O 2p": 61, "Mn 3d": 29, "La 4f": 2, "La 5d": 1, "Ba 5d": 1, "the rest": 5}, "shares_of_the_lowest_empty_state_percent": {"Mn 3d": 56, "O 2p": 30, "La 5d": 4, "La 4f": 2, "the rest": 7}}, "ground_state": {"method": "r²SCAN+U", "program": "our DFT code", "energy_above_hull_meV_per_atom": 0, "magnetic_order": "antiferromagnetic"}, "notes_on_the_results": {"notes": ["The highest energy at which Ba 5p holds most of the states is −11.27 eV, and the next band begins 5.70 eV above that.", "The remaining notes are on the crystal's structure and ground state.", "In rougher runs, whose k-points may differ, another magnetic order lies only 1.7 meV per Mn above the one that is given, and has a gap in r²SCAN+U that is about 0.4 eV narrower.", "The electrons with a U may settle in several states, and this is the lowest that a search found in this cell."]}, "run_times": {"this_property": ["Our DFT code, r²SCAN+U single point with density of states, 2 runs (28 atoms, 60 k-points, 480-point k-mesh for the density of states, spin-polarised): 5.0 to 5.6 min each on 16 vCPUs (AMD EPYC).", "Of these, the runs added for the analysis of the shells (methods run: r²SCAN+U) used 90 vCPU-minutes.", "Of these, the runs added for the analysis of the band edges (methods run: r²SCAN+U) used 79 vCPU-minutes.", "A calculation may also rest on runs that weren't added for it."]}}